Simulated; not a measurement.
{"formula": "Na2Al2As3", "space_group": "P2_1/c", "property": "spin–orbit splittings at the band edges", "method": {"name": "r²SCAN with spin–orbit coupling", "program": "dft", "known_error": "In our tests on 11 semiconductors with no atom heavier than tellurium, r²SCAN's split-off energies were typically 5% under the measured ones (in Carrier and Wei, arXiv:cond-mat/0403409), while its gaps are usually too narrow, and its spin splittings have had only one test against measurement (Sakano et al., arXiv:1205.3005)."}, "notes": ["The bands, and so the gap, were made self-consistent with spin–orbit coupling, with no atom moved.", "The crystal has an inversion, which with time reversal keeps every level twofold, so no band's spins are split.", "Coordinates of k are in the reciprocal axes of the conventional cell.", "The remaining notes are on the crystal's structure and ground state.", "The gap in r²SCAN is typically 20 to 30% too narrow, by our tests."], "values": {"r²SCAN_gap_without_the_coupling_eV": 1.51, "r²SCAN_gap_with_the_coupling_eV": 1.48, "valence_top_at": "near k = (0, 0.38, 0)", "conduction_bottom_at": "zone-boundary point k = (0, 0.5, 0)", "valence_spin_splitting_meV": 0, "valence_spin_splitting_coefficient_α_eV_Å": 0, "conduction_spin_splitting_meV": 0, "conduction_spin_splitting_coefficient_α_eV_Å": 0}, "structure": {"cell": {"a": 13.119, "b": 6.731, "c": 14.413, "beta": 89.67}, "sites": [["Na", "4e", 0.067, 0.103, 0.0842], ["Na", "4e", 0.1498, 0.5901, 0.0193], ["Na", "4e", 0.3611, 0.0565, 0.0094], ["Na", "4e", 0.4131, 0.5486, 0.1068], ["Al", "4e", 0.0888, 0.7367, 0.2593], ["Al", "4e", 0.1842, 0.2139, 0.3348], ["Al", "4e", 0.3103, 0.7371, 0.3275], ["Al", "4e", 0.4066, 0.2039, 0.27], ["As", "4e", 0.021, 0.0316, 0.3423], ["As", "4e", 0.1603, 0.5502, 0.3951], ["As", "4e", 0.2463, 0.6618, 0.6701], ["As", "4e", 0.2505, 0.2102, 0.1744], ["As", "4e", 0.3378, 0.0462, 0.4132], ["As", "4e", 0.4652, 0.5309, 0.3257]], "relaxed_in": "r²SCAN", "starting_structure": "a measured one from the Crystallography Open Database"}, "ground_state": {"method": "r²SCAN", "program": "dft", "energy_above_hull_meV_per_atom": 0, "magnetic_order": "none"}, "notes_on_the_results": {"notes": ["Without the coupling, neither edge is a threefold level that lies clear of the other bands, so no split-off energy is given."]}, "run_times": {"this_property": ["r²SCAN+SOC single point with band energies (56 atoms, 8 k-points, with a search for the band edges over many further k-points): 1.7 min on 16 vCPUs (Intel Xeon)."]}}